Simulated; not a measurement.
{"formula": "Zr3Ir2Cu", "space_group": "Cmmm", "property": "orbital make-up of the electronic states", "method": {"name": "r²SCAN, with Löwdin's projections of the states", "program": "our DFT code", "known_error": "In our tests on 61 crystals, our DFT code and VASP agreed within 0.05 eV on a centre and 1 point on a share nine times in ten, but another choice of orbitals often changes a share by 10 to 60% of itself, and typically moves a centre by 0.1 eV, or by 0.3 for an early metal's d and 0.7 for a metal's p."}, "notes": ["Our DFT code projects the states on free atoms' orbitals, made orthogonal by Löwdin's method, and our own script averages over energy, so counts and shares are approximate.", "A shell's centre is the mean energy of the middle 80% of its filled states, over all its element's atoms, and its marks are the means around their 10% and 90% points. Its count includes its share of the bonds, so a formally empty shell has one too.", "Energies are from the Fermi level, and states are counted down to −12 eV, or −17 for Zr 4d. A shell may have gaps between its marks, so its centre is a mean and needn't be a level. Weight in a distant band can pull a mark far out, and the centre too.", "Densities of states are of both spins, and are converged to about 5%, except beside narrow peaks and in dips. Those at the Fermi level are averaged over about 0.1 eV, so beside a steep edge they take in its tail.", "The rest of the states lies in shells that aren't named, such as most elements' outer s, or in no orbital, as between the atoms. Most metals' empty p shells aren't projected on, so their neighbours' counts and shares take in part of that weight.", "These states are calculated without spin–orbit coupling, which would split Ir 5d."], "structure": {"cell": {"a": 4.616, "b": 13.912, "c": 6.606}, "sites": [["Zr", "4k", 0, 0, 0.2522], ["Zr", "8n", 0, 0.3333, 0.2504], ["Ir", "2b", 0.5, 0, 0], ["Ir", "2c", 0.5, 0, 0.5], ["Ir", "4i", 0, 0.1638, 0], ["Cu", "4j", 0, 0.174, 0.5]], "relaxed_in": "r²SCAN", "starting_structure": "a calculated one from the Alexandria database"}, "values": {"filled_shells": {"Zr 4d": {"electrons_per_atom": 3.0, "centre_eV": -2.95, "lower_mark_eV": -5.2, "upper_mark_eV": -0.4}, "Ir 5d": {"electrons_per_atom": 8.0, "centre_eV": -3.48, "lower_mark_eV": -4.8, "upper_mark_eV": -1.7}, "Cu 3d": {"electrons_per_atom": 9.7, "centre_eV": -3.34, "lower_mark_eV": -4.1, "upper_mark_eV": -2.4}}, "states_at_the_fermi_level_per_eV_per_atom": 0.63, "mean_states_per_eV_per_atom_in_ranges_from_the_fermi_level": {"−1.5 to 0 eV": 0.56, "−0.3 to 0 eV": 0.72, "0 to 0.3 eV": 0.68, "0 to 1.5 eV": 1.05}, "shares_at_the_fermi_level_percent": {"Zr 4d": 53, "Ir 5d": 28, "Cu 3d": 3, "the rest": 16}, "states_at_the_fermi_level_per_eV_per_atom_of_its_element": {"Zr 4d": 0.66, "Ir 5d": 0.53, "Cu 3d": 0.12}}, "ground_state": {"method": "r²SCAN", "program": "our DFT code", "energy_above_hull_meV_per_atom": 96, "magnetic_order": "none"}, "notes_on_the_results": {"notes": ["Within 1.5 eV of the Fermi level the density of states, per eV and atom and averaged over about 0.1 eV, is highest (1.42) at +1.05 eV. Within 1.5 eV of the Fermi level it is lowest (0.23) at −1.45 eV."]}, "run_times": {"this_property": ["Our DFT code, r²SCAN single point with density of states (12 atoms, 384 k-points, 2,250-point k-mesh for the density of states): 45 s on 16 vCPUs (AMD EPYC)."]}}